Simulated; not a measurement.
{"formula": "BaB12H12", "space_group": "P31c", "property": "Pockels effect", "method": {"name": "r²SCAN perturbation theory for χ⁽²⁾, the Raman tensors, the Born charges and the vibrations at Γ, in a clamped cell at 0 K and at low optical frequency", "program": "The DFT code, with our own scripts for combining those by Veithen, Gonze and Ghosez's formula", "known_error": "In our tests on ten bulk crystals with gaps over 1.5 eV in r²SCAN, a main entry was typically 16% from the measured one and 0.6 to 1.3 times it, but three or four times off against films of AlN and GaN, and other entries were rougher."}, "notes": ["r is in Voigt's notation, with x along a and z along c. Symmetry gives the entries that aren't listed, and all change sign in the inverted crystal.", "Each largest value is over all polarisations of the light and directions of the field. The field's sense, which isn't given, is the one that makes r positive, and its parts' signs follow that.", "A field E changes the refractive index n by −n³rE/2.", "The groups that contain hydrogen are held in one orientation here. In a real crystal such groups often turn or are disordered, which can average their share of the effect away.", "The remaining notes are on the crystal's structure and ground state.", "The gap in r²SCAN is typically 20 to 30% too narrow, by our tests."], "values": {"largest_r_pm_per_V": 4.48, "largest_n3r_pm_per_V": 21.4, "largest_n3r_over_the_permittivity_along_the_field_pm_per_V": 5.14, "of_the_largest_r": {"light_polarised": "along c", "field": "along c", "electrons_part_pm_per_V": 2.09, "ions_part_pm_per_V": 2.39, "clamped_permittivity_along_the_field": 4.16, "vibrations_that_give_most": [{"frequency_cm-1": 111, "part_pm_per_V": 1.45, "kinetic_energy": "61% on B, 28% on Ba and 11% on H"}, {"frequency_cm-1": 139, "part_pm_per_V": 0.72, "kinetic_energy": "65% on B, 23% on Ba and 12% on H"}]}, "r_pm_per_V": {"r33": -4.48, "r51": 2.49, "r13": 2.36, "r11": -0.04}, "electrons_parts_pm_per_V": {"r33": -2.09, "r51": 1.04, "r13": 1.05, "r11": -0.04}, "ions_parts_pm_per_V": {"r33": -2.39, "r51": 1.45, "r13": 1.31, "r11": 0.0}, "refractive_indices_for_light_polarised": {"across c": 1.677, "along c": 1.684}}, "structure": {"cell": {"a": 7.292, "c": 11.776}, "sites": [["Ba", "2b", "1/3", "2/3", -0.0003], ["B", "6c", 0.0848, 0.4711, 0.3477], ["B", "6c", 0.1365, 0.7194, 0.4023], ["B", "6c", 0.1797, 0.5448, 0.4887], ["B", "6c", 0.2121, 0.6998, 0.2613], ["H", "6c", 0.0016, 0.7596, 0.9223], ["H", "6c", 0.0739, 0.4586, 0.5706], ["H", "6c", 0.0902, 0.4223, 0.8249], ["H", "6c", 0.1243, 0.7243, 0.1816]], "relaxed_in": "r²SCAN", "starting_structure": "a calculated one from the Materials Project"}, "ground_state": {"method": "r²SCAN", "program": "dft", "energy_above_hull_meV_per_atom": 0, "magnetic_order": "none"}, "notes_on_the_results": {"notes": ["The electrons' response keeps r²SCAN's own gap, which is about 6.3 eV on its k-mesh, though a mesh can miss the band edges. The cell is clamped, as above its acoustic resonances, so the part that a piezoelectric strain adds is left out.", "The product n³r is largest for about the same light and field as r.", "The ratio of n³r to the clamped permittivity along the field is largest for about the same light and field as r."]}, "run_times": {"this_property": ["r²SCAN DFPT Raman tensors and χ⁽²⁾ with their ground state (50 atoms, 18 k-points, further k-points of its own for the field's response): 2.6 min on 16 vCPUs (Intel Xeon).", "r²SCAN DFPT Γ-point phonons, permittivity and Born charges with their ground state (50 atoms, 32 k-points, further k-points of its own for the field's response): 2.8 min on 16 vCPUs (Intel Xeon).", "Together these used 86 vCPU-minutes."]}}